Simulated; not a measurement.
{"formula": "Mg14CoVO16", "space_group": "Pmmm", "property": "lattice thermal conductivity", "of": {"temperature_K": 300}, "method": {"name": "the phonons' Boltzmann equation with three-phonon, four-phonon and isotope scattering but none by spins, and wave-like tunnelling between branches, on forces from r²SCAN+U", "program": "The DFT code, phono3py 4.13 and FourPhonon 1.3, with our own scripts for the force constants", "known_error": "In our test of r²SCAN near 300 K on 44 crystals that are bonded in three dimensions, it lay typically 13% above single crystals' measured values and 50% above polycrystals', and one in ten was off by a factor of 2. None of those was a metal or a magnet, or held hydrogen."}, "notes": ["The conductivity is a mean over directions, for the perfect lattice as it is at 0 K, whether or not that survives to this temperature.", "The force constants were fitted to the forces in 20 randomly displaced supercells, with Born charges found by perturbation theory with PBEsol+U, on the crystal as relaxed in that, with a U of 3.32 eV on Co and 2.4 eV on V.", "The strongest bonds set the cubic forces' share, which says little of a loosely held atom.", "The carriers' medians are weighted by the heat that each mode carries, and that of the free path needn't be the product of the other two. These medians follow whichever modes still carry the heat, so more scattering can raise them.", "Branches are counted from the lowest at each wavevector.", "The phonons' mesh has 225 wavevectors, and a listed mode's share of the heat is that of all its equivalent wavevectors together. The modes nearest Γ also stand for the longer waves that the mesh misses, so their shares, and those of the lowest frequencies, depend on the mesh.", "Tunnelling between branches is in the conductivity, and is left out of the shares of the heat and of the medians.", "This cell is nearly made up of copies of a smaller one, whose branches it folds together, so tunnelling's share isn't settled. In our test, on structures that a learned potential relaxed and with its forces, practically pure MgO, Si and AlN in cells of 16 to 64 atoms got 11 to 25% less conductivity than in their own cells, and up to 22% of it counted as tunnelling, against under 1%.", "The crystal is taken as perfectly ordered, and any mixing of its elements on one kind of site, as in a solid solution, would usually lower the conductivity, and greatly if their masses differ widely.", "An element's sites are numbered in the order in which the structure lists them.", "The heat capacity and the diffusivity too are the vibrations' alone.", "Wavevectors q are in the reciprocal axes of the conventional cell.", "The remaining notes are on the crystal's structure and ground state.", "In our tests on oxides, the gap in r²SCAN with a U missed measured ones by 0.5 eV on average, and was about as often too wide as too narrow.", "r²SCAN+U can choose the wrong magnetic order, or give one to a crystal that really has none."], "caution": "The crystal's structure or ground state is in some doubt; see the notes after the results.", "structure": {"cell": {"a": 4.22, "b": 8.439, "c": 8.43}, "sites": [["Mg", "1a", 0, 0, 0], ["Mg", "1c", 0, 0, 0.5], ["Mg", "2o", 0.5, 0.2503, 0], ["Mg", "2p", 0.5, 0.2492, 0.5], ["Mg", "2s", 0.5, 0, 0.2498], ["Mg", "2t", 0.5, 0.5, 0.2487], ["Mg", "4u", 0, 0.2495, 0.2491], ["Co", "1e", 0, 0.5, 0], ["V", "1g", 0, 0.5, 0.5], ["O", "1b", 0.5, 0, 0], ["O", "1d", 0.5, 0, 0.5], ["O", "1f", 0.5, 0.5, 0], ["O", "1h", 0.5, 0.5, 0.5], ["O", "2m", 0, 0.2456, 0], ["O", "2n", 0, 0.2454, 0.5], ["O", "2q", 0, 0, 0.2499], ["O", "2r", 0, 0.5, 0.2478], ["O", "4v", 0.5, 0.2508, 0.25]], "relaxed_in": "r²SCAN+U (U = 2.3 eV on Co and 1 eV on V)", "starting_structure": "a calculated one from the Materials Project"}, "values": {"conductivity_W_per_m_K": 33, "conductivity_by_axis_W_per_m_K": {"a": 36, "b": 32, "c": 31}, "isotopically_pure_conductivity_W_per_m_K": 34, "conductivity_in_100_nm_grains_W_per_m_K": 14, "conductivity_by_axis_within_one_100_nm_grain_W_per_m_K": {"a": 16, "b": 13, "c": 14}, "frequency_below_which_heat_is_carried_in_100_nm_grains_cm-1": {"50%": 174, "90%": 383}, "percent_of_heat_by_the_lowest_three_branches_in_100_nm_grains": 43, "lattice_thermal_diffusivity_mm2_per_s": 10, "isochoric_heat_capacity_MJ_per_m3_K": 3.3, "heat_carriers": {"median_free_path_nm": 210, "median_speed_km_per_s": 5.7, "median_lifetime_ps": 39, "percent_of_heat_capacity_that_carries_half_the_heat": 0.29}, "frequency_below_which_heat_is_carried_cm-1": {"50%": 93, "90%": 314}, "percent_of_heat_by_frequency_cm-1": {"0 to 50": 19, "50 to 100": 32, "100 to 150": 22, "150 to 200": 8, "200 to 250": 4, "250 to 300": 3, "300 to 350": 5, "350 to 400": 3, "over 400": 3}, "percent_of_heat_by_branch": {"1": 21, "2": 42, "3": 9, "4": 4, "5": 2, "6": 1, "7 to 96": 19}, "modes_that_carry_the_most_heat": [{"branch": 2, "at": "q = (1/9, 0, 0)", "equivalent_wavevectors": 2, "frequency_cm-1": 53, "speed_km_per_s": 5.9, "lifetime_ps": 200, "percent_of_heat": 5.5}, {"branch": 2, "at": "q = (0, 1/5, 0)", "equivalent_wavevectors": 2, "frequency_cm-1": 48, "speed_km_per_s": 6.0, "lifetime_ps": 220, "percent_of_heat": 5.3}, {"branch": 1, "at": "q = (1/9, 0, 0)", "equivalent_wavevectors": 2, "frequency_cm-1": 52, "speed_km_per_s": 5.8, "lifetime_ps": 200, "percent_of_heat": 5.3}, {"branch": 1, "at": "q = (0, 0, 1/5)", "equivalent_wavevectors": 2, "frequency_cm-1": 47, "speed_km_per_s": 5.8, "lifetime_ps": 220, "percent_of_heat": 5.0}, {"branch": 2, "at": "q = (0, 1/5, 1/5)", "equivalent_wavevectors": 4, "frequency_cm-1": 67, "speed_km_per_s": 5.9, "lifetime_ps": 110, "percent_of_heat": 4.8}, {"branch": 2, "at": "q = (1/9, 1/5, 0)", "equivalent_wavevectors": 4, "frequency_cm-1": 71, "speed_km_per_s": 6.0, "lifetime_ps": 100, "percent_of_heat": 4.6}, {"branch": 1, "at": "q = (0, 1/5, 0)", "equivalent_wavevectors": 2, "frequency_cm-1": 47, "speed_km_per_s": 5.9, "lifetime_ps": 190, "percent_of_heat": 4.5}, {"branch": 2, "at": "q = (1/9, 0, 1/5)", "equivalent_wavevectors": 4, "frequency_cm-1": 70, "speed_km_per_s": 5.9, "lifetime_ps": 97, "percent_of_heat": 4.2}], "heat_capacity_weighted_anharmonic_linewidth_percent_of_frequency": 0.75, "cubic_forces_at_classical_thermal_displacements_percent_of_harmonic": 13, "four_phonon_percent_of_heat_carrying_phonons_scattering": 4, "tunnelling_percent_of_conductivity": null}, "ground_state": {"method": "r²SCAN+U", "program": "dft", "energy_above_hull_meV_per_atom": 36, "magnetic_order": "antiferromagnetic"}, "notes_on_the_results": {"notes": ["The forces are those of the antiferromagnetic state that was calculated, at 0 K. Its spins or orbitals then have less symmetry than the crystal, so the fit averages the force constants over their domains, and misses the harmonic forces by 1.3%. Heat that the spins carry is left out, and so is their scattering of phonons. That scattering would lower the lattice's part, above all where the spins are disordered. In our test at 300 K, MnF₂, MnO and MnTe, and NiO and Fe₂O₃ with a U, came out at 0.7 to 1.4 times their measured conductivities, but Cr₂O₃ at 3.4 times.", "The conductivity would be 5% higher without four-phonon scattering, and unchanged in the relaxation-time approximation.", "Our own correction for the longest sound waves, which phono3py's mesh samples poorly, gives 19% of the conductivity.", "The grains' walls are taken to scatter every phonon. The conductivity in grains includes 1.4 W/(m K) of tunnelling, which was calculated again with the walls' scattering added to the modes' widths. The values by axis within one grain include tunnelling.", "Tunnelling isn't calculated again for the mean values without four-phonon scattering and with one isotope of each element, but is held at 1.4 W/(m K).", "By the fitted force constants, the lowest optical mode at Γ is 180 cm⁻¹, moving the atoms mostly along a, with 63% of its kinetic energy on Co, 20% on Mg and 15% on O; and the lowest mode of the waves that double the cell, at q = (0, 0, 1/2), is 110 cm⁻¹, moving the atoms mostly along b, with 44% of its kinetic energy on Mg (13% on Mg3 and 13% on Mg7), 33% on O and 23% on Co. A mode can be low because its atoms are heavy, so these shares needn't show which atom is held most loosely.", "A separate calculation of its harmonic spectrum, by frozen waves, found no imaginary mode at its own wavevectors.", "The remaining notes are on the crystal's structure and ground state.", "The lowest calculated mixture of competing phases rests on the fitted energy of Co, with which that metal's compounds are usually off by 0.1 eV for each of its atoms, and seldom by over 0.3. Alloys and other metal-rich compounds of Co are left out in r²SCAN+U, and one of them might lower the mixture."]}, "run_times": {"this_property": ["Drawing of randomly displaced supercells: 3 s on 4 vCPUs (AMD EPYC).", "r²SCAN+U single point, 21 runs (spin-polarised): from 3.7 min (256 atoms, 2 k-points) to 58 min (320 atoms, 4 k-points) on 16 vCPUs, summing to 7.5 h.", "r²SCAN+U single point, 3 runs (spin-polarised): from 29 min (320 atoms, 2×2×2 k-mesh) to 41 min (192 atoms, 12 k-points) on 32 vCPUs (Intel Xeon), summing to 99 min.", "r²SCAN+U single point, with its SCF unconverged, 2 runs (320 atoms, 2×2×2 k-mesh, spin-polarised): 3.4 to 6.9 h each on 32 vCPUs (Intel Xeon).", "r²SCAN+U single point, out of memory (320 atoms, 2×2×2 k-mesh, spin-polarised): 65 s on 32 vCPUs (Intel Xeon).", "r²SCAN+U single point, unfinished (320 atoms, 2 k-points, spin-polarised): 5.0 h on 16 vCPUs (Intel Xeon).", "PBEsol+U single point, 2 runs (64 atoms, 16 k-points, spin-polarised): 26 to 52 s each on 16 vCPUs (Intel Xeon).", "PBEsol+U search for the lowest filling of the orbitals (64 atoms, 4 k-points, spin-polarised, light settings): 6.4 min on 16 vCPUs (Intel Xeon).", "PBEsol+U relaxation, 2 runs (64 atoms, spin-polarised): 49 s (16 k-points, 6 steps) and 83 s (90 k-points, 2 steps) on 16 vCPUs (Intel Xeon).", "PBEsol+U single point with band energies, 2 runs (64 atoms, 90 k-points, spin-polarised): 2.0 min (bands at 80 k-points) and 2.0 min (bands at 52 k-points) on 16 vCPUs (Intel Xeon).", "PBEsol+U DFPT permittivity and Born charges with their ground state (64 atoms, 36 k-points, further k-points of its own for the field's response, spin-polarised): 15 min on 16 vCPUs (Intel Xeon).", "phono3py and FourPhonon, phonon Boltzmann transport with three-phonon scattering and randomly sampled four-phonon processes, after a fit of force constants to given forces (32 atoms, 225 three-phonon q-points): 4.9 min on 16 vCPUs (Intel Xeon).", "Together these used 590 vCPU-hours."]}}